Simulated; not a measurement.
{"formula": "YNi3Ga2", "space_group": "P6/mmm", "property": "Bader charges", "method": {"name": "r²SCAN, with Bader's analysis of the density", "program": "our DFT code", "known_error": "In our tests on over 100 crystals, our DFT code's and VASP's mean charges of an element differed by 0.01 e in the median, and by about 0.3 e at most, in perchlorates, where our DFT code's match a calculation with all the electrons."}, "notes": ["Sites are numbered by element in the order of the structure's list, and are given only where an element's atoms differ by 0.05 e or more.", "A Bader charge is not an oxidation state: in a salt it's usually smaller, and in an alloy it also counts how the atoms share the space.", "Our own script averages the atoms' charges, and gives any maximum of the density on a bond between two like atoms of a non-metal or metalloid to those atoms.", "Electrons between the atoms, as in an electride, count as an atom's unless the density has a maximum there.", "The remaining notes are on the crystal's structure and ground state.", "A real form can lie above another if it is made at high pressure or temperature. DFT can also misrank two forms, as r²SCAN puts rutile above anatase, and hcp Co above bcc."], "values": {"mean_charges_e": {"Y": 1.71, "Ni": -0.56, "Ga": -0.02}, "charges_of_unlike_sites_e": {"Y1": 1.63, "Y2": 1.75, "Ni1": -0.44, "Ni2": -0.62}, "mean_basin_volumes_Å3": {"Y": 15.1, "Ni": 14.4, "Ga": 14.9}}, "structure": {"cell": {"a": 8.864, "c": 3.88}, "sites": [["Y", "1a", 0, 0, 0], ["Y", "2d", "1/3", "2/3", 0.5], ["Ni", "3f", 0.5, 0, 0], ["Ni", "6l", 0.1796, 0.3592, 0], ["Ga", "6k", 0.3159, 0, 0.5]], "relaxed_in": "r²SCAN", "starting_structure": "a measured one from the Crystallography Open Database"}, "ground_state": {"method": "r²SCAN", "program": "our DFT code", "energy_above_hull_meV_per_atom": 14, "magnetic_order": "none"}, "notes_on_the_results": {"notes": ["The remaining notes are on the crystal's structure and ground state.", "The crystal lies 14 meV per atom above another structure of this formula, one built by analogy with a form of TbNi₃Ga₂, in space group P-62m."]}, "run_times": {"this_property": ["Our DFT code, r²SCAN single point with Bader charges (18 atoms, 468 k-points): 35 s on 16 vCPUs (Intel Xeon)."]}}